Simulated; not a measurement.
{"material": "amorphous Si₉₁Zr₉ oxynitride with 39% N", "nominal_atomic_percent": {"N": 24.41, "O": 38.18, "Si": 34.04, "Zr": 3.37}, "how_its_cells_were_made": "The learned potential PET-MAD-S 1.6 cooled 6 melts of about 98 atoms (starting temperature 3800 to 4300 K) at 85 to 95 K/ps, with its pressure corrected to DFT's, to 45% of their starting temperature, and then to 300 K in a few ps. VASP, in r²SCAN+rVV10 without spin, then relaxed each glass's atoms and volume at 0 K. Springs kept the hot anions from pairing. So fast a quench leaves more disorder than a real glass has, and the composition may really crystallise or unmix.", "cell": "Number 2 of 6. One cell's values scatter about the glass's.", "atoms_in_the_cell": {"N": 24, "O": 38, "Si": 33, "Zr": 4}, "structure": {"method": "A learned potential's quench, last relaxed in r²SCAN+rVV10 by our DFT code.", "cubic_cell_side_angstrom": 10.751, "positions_angstrom": {"N": [[7.19, 4.67, 3.72], [9.52, 7.9, 7.99], [4.6, 9.2, 6.67], [5.86, 3.61, 5.96], [7.36, 8.63, 6.64], [3.85, 7.93, 0.6], [7.21, 1.99, 8.39], [6.5, 6.93, 10.35], [9.31, 6.08, 6.04], [4.18, 5.34, 4.58], [3.03, 7.5, 3.24], [4.44, 1.94, 9.6], [7.53, 4.57, 0.3], [1.24, 0.59, 3.82], [5.7, 7.94, 4.31], [8.81, 7.34, 3.58], [1.63, 0.87, 9.17], [5.76, 4.12, 9.33], [5.33, 6.21, 2.18], [1.49, 6.83, 9.93], [10.68, 5.18, 8.23], [9.45, 1.26, 10.08], [3.29, 0.83, 7.31], [6.55, 8.58, 1.48]], "O": [[8.45, 0.58, 1.88], [9.21, 2.98, 1.43], [1.97, 9.59, 1.73], [0.5, 7.11, 2.25], [4.4, 3.55, 2.49], [7.68, 9.21, 9.6], [4.52, 9.6, 2.61], [0.68, 1.0, 1.05], [2.02, 8.93, 7.7], [10.54, 9.37, 5.2], [5.58, 6.5, 6.51], [9.1, 7.95, 0.72], [9.31, 0.7, 4.38], [7.98, 2.52, 5.84], [3.76, 4.72, 7.28], [8.89, 10.63, 7.8], [9.0, 5.69, 1.95], [1.75, 4.05, 9.91], [6.92, 1.97, 0.27], [3.03, 1.22, 2.33], [2.12, 4.97, 2.88], [3.85, 5.48, 10.41], [5.87, 0.88, 6.4], [3.88, 0.44, 4.76], [0.09, 9.73, 10.19], [7.05, 2.1, 3.55], [0.27, 3.92, 5.9], [7.97, 5.63, 8.5], [9.84, 4.7, 3.9], [0.59, 0.81, 6.36], [0.96, 6.35, 4.77], [2.83, 2.89, 4.46], [10.31, 5.09, 0.06], [1.66, 2.92, 7.61], [3.92, 9.93, 9.28], [3.87, 7.42, 8.71], [7.03, 10.2, 3.73], [9.84, 2.5, 7.83]], "Si": [[7.56, 8.22, 0.15], [8.23, 9.12, 8.06], [4.43, 0.15, 6.25], [5.44, 7.32, 0.89], [3.21, 6.91, 10.13], [0.77, 5.28, 9.77], [3.36, 4.16, 3.58], [8.54, 5.62, 3.59], [5.82, 8.08, 6.06], [4.86, 5.04, 6.15], [0.03, 0.2, 4.94], [3.62, 8.86, 8.04], [8.5, 1.69, 0.7], [9.31, 6.15, 7.75], [8.82, 1.4, 8.49], [6.03, 9.12, 3.03], [9.07, 4.47, 0.81], [6.09, 2.46, 9.65], [2.82, 1.34, 3.96], [3.29, 8.7, 2.02], [9.65, 7.24, 2.08], [3.43, 0.71, 9.06], [0.31, 0.59, 10.27], [1.64, 0.37, 2.15], [7.99, 0.74, 3.43], [1.67, 1.29, 7.47], [6.88, 5.34, 9.7], [4.57, 6.74, 3.67], [0.19, 3.64, 7.47], [6.64, 2.27, 6.8], [7.07, 3.31, 4.71], [1.65, 6.49, 3.28], [10.57, 5.28, 5.21]], "Zr": [[6.08, 4.37, 1.91], [9.06, 8.11, 5.49], [3.63, 3.94, 9.09], [0.6, 8.38, 8.92]]}}, "density": {"method": "The volume that VASP's r²SCAN+rVV10 gave after the learned potential's quench.", "known_error": "It was 4% from the measured density (root mean square) in 45 oxide glasses and dense films.", "g_per_cm3": 2.99}, "thermal_conductivity": {"method": "Calculated by the harmonic theory of Allen and Feldman, in r²SCAN+rVV10 without spin, by our plane-wave PAW DFT code. That relaxed the cell's atoms again at its volume, to 0.003 eV/Å, and found its force constants by perturbation theory, at 500 eV and Γ. They were interpolated to 4×4×4 wavevectors, with the long-ranged forces of the Born charges. A mode's diffusivity sums its couplings to the others by the heat flux, and we gave that sum's delta function a Gaussian's standard deviation of 1.6 meV, which is four spacings of the lower half of the modes. The modes have Bose–Einstein statistics, and the structure is frozen at every temperature. Anharmonicity, the long free paths of sound waves, any electrons' heat and a film's interfaces are left out.", "known_error": "It usually reads low, and it failed its check on films. For about 55 bulk oxide glasses at room temperature, it gave a median 0.8 of the measured value, and 0.65 to 1.1 for eight in ten. About a quarter of those were measured as diffusivities, which we multiplied by our own heat capacities. For 19 oxide and nitride films the median was 0.8 too, but that range was 0.5 to 1.6, and it predicted the changes between one laboratory's films no better than assuming none. In–Zn and In–Ga–Zn oxides read 0.45 to 0.75, and no oxide of Hf or Zr could be checked. Other temperatures are nearly unchecked, and the cold values can be much lower still, as Si₃N₄'s was at 100 K.", "at_300_k_w_per_m_k": 0.995, "along_x_y_and_z_at_300_k_w_per_m_k": [1.03, 0.933, 1.02], "by_temperature_w_per_m_k": {"100 K": 0.431, "150 K": 0.639, "200 K": 0.793, "250 K": 0.908, "300 K": 0.995, "400 K": 1.12, "500 K": 1.19, "600 K": 1.24}}, "dielectric_response": {"method": "Perturbation theory in r²SCAN+rVV10 by our DFT code, on a shifted 2×2×2 mesh, with the ions' part from the harmonic modes at Γ. One soft mode can dominate that part in a cell.", "known_error": "These weren't themselves checked against measurements. In 356 oxide cells both constants were a median 2% above those of a method in VASP, whose static constant erred by about 25% against measured oxides. That one was 1.6 to 1.8 times too high for five of nine films with much La or Zr, and only 0.4 to 0.6 of the four highest measured constants, those of Nb₂O₅, SrTa₂O₆, LaLuO₃ and a bismuth borate.", "electronic_dielectric_constant": 3.14, "static_dielectric_constant": 6.85, "mean_born_charges_e": {"N": -2.25, "O": -1.87, "Si": 3.29, "Zr": 4.12}}, "run_times": ["r²SCAN+rVV10 relaxation, perturbation theory with a field and Allen–Feldman sums in our DFT code (99 atoms): 370 s on 16 vCPUs (AMD EPYC)."]}